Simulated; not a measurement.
{"material": "amorphous SiO₂/largely crystalline HfO₂ with an oxide layer of 50% La and 50% Ra", "family": "dipole layers between amorphous silica and largely crystalline hafnia", "design": {"dopant": "La", "codopant": "Ra", "share": 50}, "added_cations_1e14_per_cm2": {"La": 3.63, "Ra": 3.63}, "method": "Learned potentials made this structure. NEP89 quenched the two films, and PET-MAD relaxed them, and then, with every mass set to 25 u, melted the middle of the stack at 5000 K, held it at 3200 K for 4.5 ps, cooled it to 1400 K in 9 ps and then to 100 K, and relaxed it. r²SCAN at 500 eV (PAW, Γ point, dipole correction) then relaxed it for up to 12 steps, towards 0.12 eV/Å. Atoms tagged 0 stayed where the potentials put them, and those tagged 2 moved as one body. The undoped stacks' and crystalline oxides' values were calculated beforehand in the DFT code, with the same PAW files. A threshold shift is the vacuum step of a blank, which is the same stack with a layer of HfO₂, less this stack's.", "check_against_measurements": "This method missed its check: for six elements, differences between mean shifts were 0.32 V off, where 0.25 was allowed and predicting no change gives 0.44. That supports a large change's direction, and not its size. The other quantities are unchecked. No measured shift was compared for Ra.", "limits": "There is no silicon channel, gate metal or fixed charge, and the layer was put at the interface by hand. The potentials have no explicit long-range electrostatics. PET-MAD's energies favour large dipoles more than r²SCAN's do, so it probably exaggerates differences between layers. The slab's free faces can set its gap. The melt's height is fixed by an assumed volume for each oxide, which the added thickness mostly repeats.", "note": "This is one small glass. Its step scatters from glass to glass by 0.6 to 1.2 V, depending on the layer, so only the mean of many is a prediction. A state's shares are as the DFT code divides it among the atoms, and another division would give other shares.", "zero_of_the_shifts": "The blank only adds HfO₂ to HfO₂, which should shift nothing, yet its vacuum step lies 0.26 ± 0.05 V from that of the stack with no layer, for an unknown cause. So the zero of these shifts is unsure by about that much, and those from the blank were mostly more negative than the measured ones.", "threshold_shift_of_all_cells_V": {"mean": -1.103, "standard_error": 0.084, "cells": 127, "mean_from_the_stack_with_no_layer": -0.842}, "r2SCAN": {"vacuum_step_hafnia_less_silica_eV": -0.124, "slab_gap_eV": 4.145, "highest_filled_state_shares": {"Si": 0.02, "O": 0.95, "Hf": 0.02, "Ra": 0.01, "La": 0.01}, "lowest_empty_state_shares": {"Si": 0.18, "O": 0.63, "Hf": 0.05, "Ra": 0.03, "La": 0.11}, "threshold_shift_V": -1.143, "largest_force_left_eV_per_angstrom": 0.425, "dopants": {"La": {"effective_coordination_number": 5.86, "oxygen_bond_angstrom": 2.436, "share_of_its_oxygens_on_Si": 0.33, "share_of_its_oxygens_on_Hf": 0.67}, "Ra": {"effective_coordination_number": 6.53, "oxygen_bond_angstrom": 2.801, "share_of_its_oxygens_on_Si": 0.43, "share_of_its_oxygens_on_Hf": 0.67}}, "Si_O_Si_bridges": 43, "oxygens_on_one_Si": 10, "O_O_bonds": 0}, "structure_from_the_learned_potentials": {"cell_angstrom": [10.5, 10.5, 30.0], "elements": "Si O Si O O O O O O Si O O Si O O O Si O O O Si O O O Si O O O O O Si O Si Si Si Si Si Si O O O O O Si Si O O O Si O O Si O Si Si O O Si O Si O O O O Si O O O O O Si O O O O Hf O O O O Hf O O Hf O Hf Hf O O O O O Hf O Hf O Hf O Hf Hf Hf O Hf O Hf O Hf O Hf O O Hf O O Hf O Hf O O O O O O Hf Hf Hf Hf O O O O Hf O O O O O O O O O Hf O O Ra Ra O O La O La O O O La O O Ra O Ra La O", "tags": "110101100111101110000000111110101111000111001001001010011001101110010001122221121222121211112112111212122211222112112211121112211222222211112212111111111111111111", "positions_angstrom": [[10.353, 5.908, 12.742], [2.171, 9.406, 12.63], [9.562, 9.841, 6.733], [2.961, 6.982, 13.198], [8.583, 8.67, 6.124], [9.945, 2.878, 11.845], [1.872, 3.176, 12.764], [3.155, 3.699, 8.288], [9.185, 4.072, 6.028], [5.625, 5.157, 10.497], [3.435, 10.289, 10.465], [3.789, 1.035, 12.948], [6.36, 7.969, 9.647], [2.905, 9.26, 8.02], [4.806, 8.245, 9.321], [5.925, 3.604, 10.09], [3.351, 8.93, 9.553], [1.441, 1.63, 7.723], [7.373, 2.01, 6.207], [2.531, 6.176, 7.738], [7.741, 3.559, 6.659], [5.068, 5.57, 8.017], [2.299, 7.861, 5.797], [6.284, 1.317, 8.479], [3.55, 10.238, 12.112], [1.403, 3.006, 10.059], [9.534, 0.291, 12.121], [6.058, 5.219, 12.1], [6.803, 9.033, 10.794], [8.574, 0.166, 7.749], [6.298, 9.068, 12.344], [7.752, 3.458, 8.314], [7.424, 0.875, 14.288], [6.96, 2.532, 9.396], [7.217, 6.129, 12.888], [8.833, 1.705, 11.891], [7.122, 0.737, 7.222], [2.515, 6.272, 6.12], [0.587, 4.054, 7.743], [4.683, 9.07, 12.386], [6.401, 1.61, 15.29], [4.007, 5.363, 10.185], [2.121, 0.061, 5.819], [1.067, 1.28, 6.154], [6.195, 6.178, 15.724], [4.037, 5.784, 5.643], [10.129, 0.573, 5.82], [2.469, 7.888, 10.524], [3.575, 5.255, 8.572], [0.416, 9.106, 7.244], [8.742, 5.961, 12.395], [7.108, 8.424, 6.823], [0.469, 7.45, 12.43], [5.492, 5.781, 6.457], [1.964, 9.177, 6.694], [6.537, 6.417, 10.085], [6.751, 10.308, 13.239], [1.657, 3.068, 8.46], [7.347, 8.009, 8.383], [0.902, 3.505, 11.52], [6.873, 7.699, 12.961], [6.373, 9.893, 6.664], [7.026, 5.617, 14.389], [0.627, 5.111, 11.547], [2.068, 7.799, 12.119], [0.985, 2.749, 5.445], [1.237, 5.369, 5.572], [7.856, 1.899, 10.585], [6.233, 7.219, 6.191], [6.572, 4.59, 6.131], [0.334, 4.105, 6.142], [5.371, 4.789, 16.001], [0.93, 0.679, 15.594], [2.252, 8.193, 22.734], [0.489, 3.26, 24.549], [4.001, 7.079, 23.021], [5.747, 5.673, 22.535], [1.408, 9.519, 19.433], [9.411, 6.352, 18.899], [7.505, 0.453, 24.486], [5.841, 10.071, 20.451], [3.997, 3.264, 24.548], [0.496, 0.45, 24.492], [3.995, 1.828, 23.023], [0.074, 5.303, 14.233], [0.501, 7.076, 23.028], [8.982, 5.135, 20.432], [7.493, 3.262, 24.545], [7.617, 6.695, 20.964], [3.902, 9.754, 20.313], [1.669, 6.817, 18.819], [5.158, 7.442, 15.543], [9.244, 4.412, 24.122], [10.012, 1.068, 18.289], [5.471, 3.017, 20.15], [2.24, 0.416, 22.538], [10.388, 8.086, 19.564], [6.04, 0.392, 18.724], [9.152, 1.024, 20.215], [2.243, 4.411, 24.123], [2.383, 0.56, 20.399], [5.745, 2.944, 22.728], [3.037, 7.677, 15.161], [3.994, 5.703, 24.489], [0.491, 1.826, 23.02], [4.008, 8.511, 24.549], [3.813, 4.583, 17.335], [0.562, 6.949, 21.017], [5.746, 4.413, 24.117], [7.501, 8.512, 24.547], [5.752, 8.196, 22.726], [5.716, 6.172, 20.333], [3.02, 3.263, 15.888], [9.244, 5.672, 22.542], [2.239, 5.523, 20.374], [2.361, 4.188, 18.732], [9.254, 9.664, 24.118], [9.255, 8.194, 22.734], [4.043, 1.728, 20.878], [1.058, 7.952, 15.126], [2.846, 9.23, 16.682], [0.506, 8.509, 24.555], [5.063, 3.113, 18.213], [0.624, 3.029, 18.837], [0.943, 10.358, 17.417], [7.496, 1.828, 23.016], [5.754, 9.661, 24.118], [0.51, 4.418, 20.424], [8.954, 9.55, 19.899], [5.749, 0.419, 22.535], [7.492, 5.705, 24.494], [7.501, 7.079, 23.022], [3.998, 0.453, 24.491], [2.242, 2.94, 22.737], [9.25, 0.419, 22.531], [2.238, 5.668, 22.539], [5.966, 8.246, 19.658], [9.13, 3.129, 19.511], [4.77, 6.038, 18.461], [4.285, 4.486, 20.612], [0.495, 5.701, 24.5], [2.253, 9.662, 24.123], [7.262, 1.542, 20.848], [9.243, 2.946, 22.729], [7.669, 3.495, 17.069], [4.312, 1.012, 16.654], [6.96, 4.459, 19.979], [10.3, 8.672, 17.507], [10.434, 9.689, 13.92], [8.568, 0.07, 15.105], [0.308, 6.334, 16.679], [0.082, 3.837, 17.064], [3.829, 6.956, 20.889], [2.738, 6.131, 16.311], [0.951, 3.001, 14.942], [7.399, 6.416, 16.761], [7.999, 2.067, 13.287], [7.55, 8.956, 17.388], [2.09, 1.378, 18.506], [4.449, 3.436, 13.412], [3.598, 8.094, 18.657], [0.554, 1.578, 20.809]]}, "structure_after_r2SCAN": {"cell_angstrom": [10.5, 10.5, 30.0], "elements": "Si O Si O O O O O O Si O O Si O O O Si O O O Si O O O Si O O O O O Si O Si Si Si Si Si Si O O O O O Si Si O O O Si O O Si O Si Si O O Si O Si O O O O Si O O O O O Si O O O O Hf O O O O Hf O O Hf O Hf Hf O O O O O Hf O Hf O Hf O Hf Hf Hf O Hf O Hf O Hf O Hf O O Hf O O Hf O Hf O O O O O O Hf Hf Hf Hf O O O O Hf O O O O O O O O O Hf O O Ra Ra O O La O La O O O La O O Ra O Ra La O", "tags": "110101100111101110000000111110101111000111001001001010011001101110010001122221121222121211112112111212122211222112112211121112211222222211112212111111111111111111", "positions_angstrom": [[9.998, 5.564, 12.485], [1.816, 9.019, 12.458], [9.562, 9.841, 6.733], [2.701, 6.614, 12.891], [8.583, 8.67, 6.124], [10.193, 2.129, 11.87], [1.83, 3.252, 12.612], [3.155, 3.699, 8.288], [9.185, 4.072, 6.028], [5.548, 5.131, 10.547], [3.279, 10.086, 10.515], [3.229, 0.66, 13.127], [6.273, 7.868, 9.586], [2.905, 9.26, 8.02], [4.706, 8.075, 9.233], [5.918, 3.588, 10.135], [3.268, 8.787, 9.522], [1.441, 1.63, 7.723], [7.373, 2.01, 6.207], [2.531, 6.176, 7.738], [7.741, 3.559, 6.659], [5.068, 5.57, 8.017], [2.299, 7.861, 5.797], [6.284, 1.317, 8.479], [3.191, 9.931, 12.163], [1.411, 2.837, 10.006], [9.104, -0.236, 11.766], [5.783, 5.272, 12.164], [6.543, 8.972, 10.723], [8.574, 0.166, 7.749], [6.005, 9.033, 12.249], [7.752, 3.458, 8.314], [7.178, 0.643, 14.089], [6.956, 2.54, 9.401], [6.949, 6.166, 12.936], [8.792, 1.317, 11.787], [7.122, 0.737, 7.222], [2.515, 6.272, 6.12], [0.587, 4.054, 7.743], [4.405, 8.831, 12.421], [6.199, 1.468, 15.04], [3.955, 5.338, 10.172], [2.121, 0.061, 5.819], [1.067, 1.28, 6.154], [5.67, 5.902, 15.66], [4.037, 5.784, 5.643], [10.129, 0.573, 5.82], [2.309, 7.674, 10.299], [3.575, 5.255, 8.572], [0.416, 9.106, 7.244], [8.407, 5.909, 12.314], [7.108, 8.424, 6.823], [0.232, 7.012, 12.036], [5.492, 5.781, 6.457], [1.964, 9.177, 6.694], [6.502, 6.338, 10.067], [6.304, 10.474, 12.864], [1.657, 3.068, 8.46], [7.347, 8.009, 8.383], [0.789, 3.236, 11.432], [6.726, 7.774, 12.963], [6.373, 9.893, 6.664], [6.849, 5.718, 14.46], [-0.008, 4.624, 11.258], [1.81, 7.456, 11.859], [0.985, 2.749, 5.445], [1.237, 5.369, 5.572], [7.88, 1.92, 10.565], [6.233, 7.219, 6.191], [6.572, 4.59, 6.131], [0.334, 4.105, 6.142], [4.869, 4.488, 15.517], [0.395, 0.135, 15.199], [1.745, 7.584, 22.32], [-0.018, 2.65, 24.135], [3.494, 6.47, 22.606], [5.239, 5.063, 22.121], [0.908, 8.947, 19.043], [8.985, 5.723, 18.461], [6.998, -0.157, 24.072], [5.274, 9.517, 20.088], [3.49, 2.654, 24.133], [-0.012, -0.159, 24.077], [3.487, 1.219, 22.608], [-0.288, 4.872, 13.919], [-0.006, 6.467, 22.613], [8.542, 4.564, 20.029], [6.986, 2.653, 24.131], [7.14, 6.099, 20.546], [3.352, 9.13, 20.016], [1.202, 6.277, 18.447], [4.665, 7.184, 15.437], [8.736, 3.803, 23.708], [9.523, 0.5, 17.906], [5.001, 2.388, 19.659], [1.732, -0.194, 22.123], [9.903, 7.512, 19.141], [5.4, -0.094, 18.39], [8.67, 0.453, 19.808], [1.736, 3.802, 23.708], [1.885, -0.014, 19.983], [5.238, 2.334, 22.313], [2.577, 7.222, 14.864], [3.486, 5.094, 24.074], [-0.016, 1.216, 22.606], [3.5, 7.902, 24.135], [3.365, 4.011, 16.923], [-0.015, 6.331, 20.605], [5.239, 3.804, 23.702], [6.993, 7.903, 24.132], [5.244, 7.586, 22.311], [5.238, 5.579, 19.898], [2.655, 2.73, 15.493], [8.737, 5.063, 22.127], [1.789, 4.927, 19.932], [1.856, 3.642, 18.259], [8.747, 9.055, 23.704], [8.747, 7.584, 22.319], [3.562, 1.123, 20.463], [0.604, 7.436, 14.734], [2.316, 8.757, 16.338], [-0.002, 7.899, 24.14], [4.632, 2.594, 17.726], [0.137, 2.447, 18.405], [0.484, 9.794, 17.021], [6.989, 1.219, 22.602], [5.246, 9.052, 23.703], [0.066, 3.814, 20.017], [8.487, 8.98, 19.502], [5.241, -0.19, 22.121], [6.985, 5.095, 24.08], [6.994, 6.47, 22.607], [3.49, -0.157, 24.076], [1.735, 2.331, 22.323], [8.742, -0.191, 22.116], [1.73, 5.058, 22.125], [5.448, 7.707, 19.295], [8.661, 2.578, 19.107], [4.194, 5.474, 18.101], [3.803, 3.853, 20.153], [-0.012, 5.092, 24.085], [1.745, 9.052, 23.708], [6.766, 0.948, 20.44], [8.736, 2.337, 22.314], [7.249, 3.269, 16.806], [3.924, 0.464, 16.11], [6.469, 3.855, 19.581], [9.819, 8.104, 17.098], [9.916, 9.138, 13.612], [8.015, -0.541, 14.778], [-0.08, 5.757, 16.342], [-0.369, 3.252, 16.619], [3.348, 6.338, 20.498], [2.287, 5.646, 15.949], [0.625, 2.468, 14.535], [6.63, 5.994, 16.929], [8.149, 1.726, 13.27], [7.099, 8.59, 17.074], [1.616, 0.81, 18.09], [4.36, 3.04, 13.241], [3.151, 7.561, 18.269], [0.059, 0.986, 20.414]]}, "run_times": ["melt and quench of 2 cells with the learned potential PET-MAD, 64 runs (162 atoms): 2,928 to 5,736 s each on 4 vCPUs (AMD EPYC, Intel Xeon).", "r²SCAN relaxation, 128 runs (162 atoms): 255 to 2,929 s each on 16 vCPUs (AMD EPYC, Intel Xeon).", "HSE06 single point, 4 runs (162 atoms): 498 to 577 s each on 16 vCPUs (AMD EPYC)."]}